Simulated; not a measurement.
{"material": "amorphous SiO₂/largely crystalline HfO₂ with an oxide layer of Ag, at 10.9×10¹⁴ cations/cm²", "family": "thinner and thicker dipole layers between amorphous silica and largely crystalline hafnia", "design": {"dopant": "Ag", "codopant": null, "share": 50, "cations": 12}, "added_cations_1e14_per_cm2": {"Ag": 10.88}, "method": "Learned potentials made this structure. NEP89 quenched the two films, and PET-MAD relaxed them, and then, with every mass set to 25 u, melted the middle of the stack at 5000 K, held it at 3200 K for 4.5 ps, cooled it to 1400 K in 9 ps and then to 100 K, and relaxed it. r²SCAN at 500 eV (PAW, Γ point, dipole correction) then relaxed it for up to 12 steps, towards 0.12 eV/Å. Atoms tagged 0 stayed where the potentials put them, and those tagged 2 moved as one body. The undoped stacks' and crystalline oxides' values were calculated beforehand in the DFT code, with the same PAW files. A threshold shift is the vacuum step of a blank, which is the same stack with a layer of HfO₂, less this stack's. The blank's layer has as many cations as this one. What HSE06 adds to the blank is taken from a blank with eight. No cell was tested for whether bonds still join the silica to the hafnia.", "check_against_measurements": "At this dose the method failed its check. With La, Al and Y, mean shifts from the blank were 0.37 V off, where predicting no shift gives 0.29, though the three came out in the measured order. From the stack with no layer, which wasn't the check's zero, they were 0.20 V off. The measured values were interpolated or scaled from other doses, and the other elements and quantities are unchecked at this one. No measured shift was compared for Ag.", "limits": "There is no silicon channel, gate metal or fixed charge, and the layer was put at the interface by hand. The potentials have no explicit long-range electrostatics. PET-MAD's energies favour large dipoles more than r²SCAN's do, so it probably exaggerates differences between layers. The slab's free faces can set its gap. The melt's height is fixed by an assumed volume for each oxide, which the added thickness mostly repeats.", "note": "This is one small glass. Its step scatters from glass to glass by 0.6 to 1.2 V, depending on the layer, so only the mean of many is a prediction. A state's shares are as the DFT code divides it among the atoms, and another division would give other shares.", "zero_of_the_shifts": "The blank only adds HfO₂ to HfO₂, which should shift nothing, yet its vacuum step lies 0.41 ± 0.05 V from that of the stack with no layer, for an unknown cause. So the zero of these shifts is unsure by about that much, and those from the blank were mostly more negative than the measured ones.", "threshold_shift_of_all_cells_V": {"mean": -1.134, "standard_error": 0.082, "cells": 111, "mean_from_the_stack_with_no_layer": -0.73}, "left_out_of_the_mean_because": "the gap was under 0.2 eV", "r2SCAN": {"vacuum_step_hafnia_less_silica_eV": -0.67, "slab_gap_eV": 0.045, "highest_filled_state_shares": {"Si": 0.02, "O": 0.47, "Hf": 0.02, "Ag": 0.5}, "lowest_empty_state_shares": {"Si": 0.01, "O": 0.52, "Hf": 0.03, "Ag": 0.44}, "threshold_shift_V": -1.182, "largest_force_left_eV_per_angstrom": 0.059, "dopants": {"Ag": {"effective_coordination_number": 2.21, "oxygen_bond_angstrom": 2.218, "share_of_its_oxygens_on_Si": 0.47, "share_of_its_oxygens_on_Hf": 0.58}}, "Si_O_Si_bridges": 44, "oxygens_on_one_Si": 8, "O_O_bonds": 0}, "structure_from_the_learned_potentials": {"cell_angstrom": [10.5, 10.5, 30.0], "elements": "Si O O O O O O Si O Si O O Si O Si Si O O O O O O O Si O Si Si Si O Si O O Si O Si O O O Si Si O O O O O O Si Si O O O O O O Si Si O O O O O Si Si O O O O Si O Si O Si Hf O O Hf O O Hf Hf Hf O O Hf O O Hf O O O O O O Hf Hf O O Hf O O O O O O O O Hf O O Hf O O Hf Hf O O Hf O O O O O O Hf O Hf O O O Hf O O O Hf Hf Hf Hf O O O O O Hf Hf O Ag Ag Ag Ag Ag Ag O Ag Ag O O Ag Ag Ag O O Ag", "tags": "111010101010111010011001010101100011111010010110000111001101001101000001211112221112221121212212111211121112221221221211222121111212212121212222111111111111111111", "positions_angstrom": [[6.027, 4.736, 10.206], [2.902, 9.814, 11.514], [8.455, 0.813, 16.777], [4.388, 4.452, 6.375], [0.437, 9.259, 11.902], [7.135, 4.186, 6.308], [1.977, 1.8, 12.062], [8.097, 5.47, 6.683], [5.335, 3.517, 11.026], [2.338, 1.19, 6.119], [6.389, 1.318, 10.09], [5.652, 2.505, 7.752], [5.945, 7.518, 9.907], [7.526, 7.091, 9.78], [8.722, 1.376, 12.486], [0.326, 8.301, 8.744], [8.787, 0.129, 11.458], [5.387, 7.601, 8.352], [7.51, 8.94, 7.286], [6.314, 7.665, 14.855], [0.124, 5.967, 13.34], [2.685, 3.723, 8.087], [7.8, 0.941, 7.876], [0.844, 2.8, 11.401], [9.202, 10.196, 5.73], [5.92, 2.049, 11.428], [0.176, 9.542, 6.062], [0.576, 5.864, 11.794], [9.549, 5.746, 5.982], [3.16, 0.923, 11.357], [1.779, 7.043, 11.585], [5.148, 8.707, 6.09], [6.307, 1.23, 8.524], [0.181, 9.492, 7.676], [1.754, 8.669, 11.176], [5.28, 6.121, 10.656], [9.624, 8.575, 9.809], [5.654, 8.723, 10.874], [8.493, 5.791, 9.811], [5.132, 10.328, 6.347], [7.203, 2.046, 12.399], [1.743, 5.409, 6.147], [5.978, 4.854, 8.588], [1.241, 4.362, 11.664], [0.517, 6.892, 7.954], [3.329, 1.588, 9.863], [9.147, 0.2, 15.461], [0.481, 6.482, 6.38], [0.49, 7.967, 5.594], [2.345, 2.781, 5.661], [3.814, 0.568, 5.801], [8.554, 8.126, 12.312], [1.7, 8.599, 9.564], [9.884, 2.441, 12.018], [2.765, 4.144, 6.517], [6.256, 7.944, 7.022], [7.601, 4.67, 10.617], [0.256, 0.097, 15.576], [8.501, 5.274, 8.258], [4.631, 1.24, 12.1], [6.557, 0.323, 5.684], [7.849, 10.387, 6.615], [7.007, 8.698, 15.898], [9.924, 5.926, 10.601], [1.267, 0.123, 5.489], [0.96, 2.594, 9.78], [5.297, 0.058, 7.972], [2.272, 2.344, 8.832], [1.971, 1.234, 7.702], [5.749, 4.013, 7.198], [7.004, 6.656, 6.403], [9.374, 9.096, 11.369], [9.975, 2.239, 24.075], [7.214, 0.58, 20.839], [7.243, 3.768, 20.858], [0.463, 5.716, 20.369], [1.91, 7.382, 20.733], [3.577, 3.988, 24.502], [2.135, 7.486, 22.98], [4.726, 5.736, 24.068], [3.226, 3.951, 19.29], [9.852, 4.02, 20.645], [9.809, 7.407, 20.509], [9.973, 5.738, 24.084], [5.975, 5.737, 22.483], [6.017, 0.486, 24.449], [0.494, 2.232, 20.373], [4.192, 5.721, 18.626], [8.826, 7.489, 24.511], [7.079, 7.803, 20.554], [8.829, 0.495, 24.51], [1.82, 0.474, 20.866], [8.826, 3.987, 24.505], [4.724, 9.233, 24.074], [5.894, 9.493, 20.32], [0.725, 9.231, 22.499], [9.613, 5.698, 18.624], [8.367, 3.973, 19.222], [1.861, 3.945, 20.851], [0.768, 3.99, 24.448], [9.639, 2.356, 18.761], [5.481, 2.694, 15.907], [9.848, 0.512, 20.467], [3.253, 9.235, 22.686], [7.152, 5.514, 18.665], [1.685, 9.262, 18.846], [8.437, 0.616, 18.892], [8.504, 2.239, 22.686], [0.769, 0.488, 24.448], [7.39, 7.488, 22.977], [8.51, 9.162, 15.266], [3.577, 7.486, 24.501], [9.976, 9.237, 24.086], [2.92, 7.318, 18.836], [8.503, 9.24, 22.699], [3.249, 5.736, 22.685], [5.605, 1.205, 17.196], [0.732, 2.237, 22.493], [6.522, 10.291, 18.575], [9.248, 9.198, 18.827], [0.723, 5.741, 22.497], [3.256, 2.235, 22.692], [6.018, 3.993, 24.449], [5.774, 2.335, 20.379], [3.578, 0.484, 24.505], [0.314, 9.208, 20.336], [1.95, 2.189, 18.884], [7.062, 2.347, 18.67], [3.827, 0.342, 17.328], [7.391, 0.489, 22.982], [4.474, 3.813, 20.778], [8.502, 5.739, 22.696], [6.017, 7.483, 24.444], [8.26, 7.296, 18.949], [7.388, 3.989, 22.977], [3.111, 0.287, 19.187], [4.724, 2.236, 24.081], [4.582, 0.597, 20.56], [5.978, 2.243, 22.498], [4.523, 2.427, 18.661], [0.767, 7.488, 24.458], [5.978, 9.232, 22.492], [2.139, 3.986, 22.976], [2.14, 0.485, 22.978], [2.599, 7.413, 16.825], [6.212, 8.23, 12.83], [5.407, 0.304, 14.021], [1.022, 1.362, 17.116], [4.314, 4.144, 14.862], [5.805, 4.602, 17.144], [9.65, 7.586, 14.276], [8.845, 0.999, 14.051], [5.483, 5.96, 20.374], [1.418, 8.964, 16.122], [6.119, 10.081, 15.9], [4.214, 8.784, 19.432], [4.233, 6.021, 12.747], [4.306, 6.843, 15.418], [2.056, 5.718, 14.417], [1.743, 5.514, 18.825], [7.329, 7.941, 17.275], [0.446, 6.449, 16.902]]}, "structure_after_r2SCAN": {"cell_angstrom": [10.5, 10.5, 30.0], "elements": "Si O O O O O O Si O Si O O Si O Si Si O O O O O O O Si O Si Si Si O Si O O Si O Si O O O Si Si O O O O O O Si Si O O O O O O Si Si O O O O O Si Si O O O O Si O Si O Si Hf O O Hf O O Hf Hf Hf O O Hf O O Hf O O O O O O Hf Hf O O Hf O O O O O O O O Hf O O Hf O O Hf Hf O O Hf O O O O O O Hf O Hf O O O Hf O O O Hf Hf Hf Hf O O O O O Hf Hf O Ag Ag Ag Ag Ag Ag O Ag Ag O O Ag Ag Ag O O Ag", "tags": "111010101010111010011001010101100011111010010110000111001101001101000001211112221112221121212212111211121112221221221211222121111212212121212222111111111111111111", "positions_angstrom": [[6.015, 4.764, 10.199], [2.891, 9.85, 11.513], [8.704, 1.047, 16.556], [4.388, 4.452, 6.375], [0.419, 9.335, 11.864], [7.135, 4.186, 6.308], [1.928, 1.835, 12.029], [8.097, 5.47, 6.683], [5.292, 3.552, 10.993], [2.338, 1.19, 6.119], [6.345, 1.318, 10.088], [5.652, 2.505, 7.752], [5.958, 7.533, 9.885], [7.534, 7.106, 9.776], [8.71, 1.489, 12.341], [0.326, 8.301, 8.744], [8.783, 0.223, 11.328], [5.387, 7.601, 8.352], [7.51, 8.94, 7.286], [6.564, 7.824, 14.726], [0.14, 5.969, 13.318], [2.685, 3.723, 8.087], [7.8, 0.941, 7.876], [0.836, 2.864, 11.339], [9.202, 10.196, 5.73], [5.877, 2.092, 11.4], [0.176, 9.542, 6.062], [0.585, 5.891, 11.774], [9.549, 5.746, 5.982], [3.124, 0.959, 11.349], [1.751, 7.1, 11.582], [5.148, 8.707, 6.09], [6.307, 1.23, 8.524], [0.181, 9.492, 7.676], [1.738, 8.713, 11.167], [5.279, 6.16, 10.624], [9.62, 8.592, 9.791], [5.673, 8.775, 10.812], [8.49, 5.797, 9.81], [5.132, 10.328, 6.347], [7.183, 2.122, 12.327], [1.743, 5.409, 6.147], [5.978, 4.854, 8.588], [1.273, 4.41, 11.6], [0.517, 6.892, 7.954], [3.326, 1.606, 9.859], [9.36, 0.388, 15.254], [0.481, 6.482, 6.38], [0.49, 7.967, 5.594], [2.345, 2.781, 5.661], [3.814, 0.568, 5.801], [8.544, 8.246, 12.289], [1.698, 8.62, 9.556], [9.838, 2.573, 11.87], [2.765, 4.144, 6.517], [6.256, 7.944, 7.022], [7.582, 4.696, 10.623], [0.472, 0.361, 15.274], [8.501, 5.274, 8.258], [4.591, 1.29, 12.084], [6.557, 0.323, 5.684], [7.849, 10.387, 6.615], [7.217, 8.921, 15.72], [9.917, 5.954, 10.594], [1.267, 0.123, 5.489], [0.947, 2.615, 9.733], [5.297, 0.058, 7.972], [2.272, 2.344, 8.832], [1.971, 1.234, 7.702], [5.749, 4.013, 7.198], [7.004, 6.656, 6.403], [9.366, 9.191, 11.313], [10.222, 2.548, 23.748], [7.44, 0.897, 20.523], [7.49, 4.093, 20.529], [0.717, 6.013, 20.054], [2.118, 7.696, 20.401], [3.824, 4.297, 24.175], [2.382, 7.796, 22.653], [4.973, 6.046, 23.741], [3.456, 4.296, 18.939], [10.12, 4.311, 20.336], [10.003, 7.672, 20.262], [10.22, 6.048, 23.757], [6.222, 6.046, 22.156], [6.264, 0.795, 24.122], [0.766, 2.522, 20.05], [4.519, 6.118, 18.437], [9.073, 7.799, 24.183], [7.142, 7.972, 20.224], [9.076, 0.804, 24.183], [2.065, 0.79, 20.537], [9.074, 4.296, 24.178], [4.971, 9.543, 23.747], [6.097, 9.82, 20.006], [0.972, 9.541, 22.171], [9.885, 5.994, 18.343], [8.656, 4.249, 18.908], [2.136, 4.256, 20.513], [1.015, 4.299, 24.121], [9.922, 2.632, 18.45], [5.81, 2.883, 15.536], [10.101, 0.81, 20.18], [3.5, 9.544, 22.359], [7.416, 5.753, 18.34], [1.874, 9.55, 18.533], [8.689, 0.896, 18.635], [8.751, 2.549, 22.359], [1.016, 0.798, 24.121], [7.637, 7.798, 22.65], [8.746, 9.338, 15.138], [3.824, 7.796, 24.174], [10.223, 9.547, 23.758], [3.123, 7.676, 18.516], [8.75, 9.55, 22.372], [3.496, 6.046, 22.358], [5.878, 1.512, 16.915], [0.979, 2.547, 22.166], [6.766, 10.577, 18.29], [9.448, 9.457, 18.598], [0.97, 6.051, 22.17], [3.503, 2.545, 22.365], [6.265, 4.303, 24.122], [6.044, 2.664, 20.049], [3.825, 0.794, 24.178], [0.518, 9.482, 20.05], [2.243, 2.506, 18.56], [7.343, 2.619, 18.375], [4.058, 0.746, 17.052], [7.638, 0.799, 22.655], [4.756, 4.275, 20.471], [8.749, 6.049, 22.368], [6.264, 7.792, 24.117], [8.486, 7.54, 18.698], [7.635, 4.299, 22.65], [3.308, 0.533, 18.877], [4.971, 2.546, 23.754], [4.82, 0.949, 20.183], [6.225, 2.552, 22.171], [4.857, 2.916, 18.323], [1.014, 7.798, 24.131], [6.225, 9.542, 22.164], [2.386, 4.296, 22.649], [2.388, 0.795, 22.65], [2.841, 7.759, 16.561], [6.291, 8.321, 12.733], [5.305, 0.277, 13.914], [1.32, 1.702, 16.727], [4.44, 4.23, 14.635], [6.21, 4.871, 16.714], [9.776, 7.673, 14.184], [8.918, 1.131, 13.882], [5.683, 6.161, 20.164], [1.632, 9.225, 15.782], [6.337, 10.302, 15.68], [4.417, 9.116, 19.133], [4.261, 6.154, 12.661], [4.559, 6.897, 15.257], [2.181, 5.762, 14.348], [2.021, 5.818, 18.473], [7.487, 8.206, 17.12], [0.619, 6.724, 16.545]]}, "run_times": ["melt and quench of 2 cells with the learned potential PET-MAD, 64 runs (162 atoms): 2,714 to 6,648 s each on 4 vCPUs (AMD EPYC, Intel Xeon).", "r²SCAN relaxation, 126 runs (162 atoms): 126 to 1,139 s each on 16 vCPUs (AMD EPYC, Intel Xeon).", "HSE06 single point, 3 runs (162 atoms): 479 to 527 s each on 16 vCPUs (AMD EPYC)."]}